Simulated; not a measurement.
{"formula": "HgCl", "space_group": "I4/mmm", "property": "the electronic and static permittivities, Born charges and optical vibrations at Γ", "method": {"name": "a repeat of the dielectric response, starting from the crystal as relaxed in r²SCAN+rVV10", "program": "VASP 6.6.1", "run_in": "r²SCAN+rVV10", "the_first_calculation_was_run_in": "r²SCAN+rVV10", "as_run": ["VASP calculated the response to a field from finite fields, and the vibrations at Γ from displacements in r²SCAN+rVV10, for the crystal as our DFT code relaxed it."], "by_quantity": ["birefringence: r²SCAN+rVV10, of the electrons alone, at long wavelengths; in size", "refractive index: r²SCAN+rVV10, of the electrons alone, at long wavelengths"], "the_first_calculation_in_general": "Perturbation theory gives the electronic permittivity and, except in most magnets, the Born charges. Where it can't take the ground state's functional, another stands in. Harmonic vibrations give the ions' part. Against measurements, r²SCAN's electronic permittivity was typically 5% off (HSE06's 2%), at worst 31% high or 66% low, and the top frequency 3%. Across 120 crystals, r²SCAN's static permittivity was typically 4% off below 20, and 21% above. Our DFT code gives the electrons' response and force constants. A repeat uses VASP. Our own scripts take slopes where runs give only forces or Berry phases, impose symmetry and sum rules, find the modes, and apply Gonze and Lee's formulas.", "caveats": ["VASP's response to a field is on a fixed k-mesh, and unlike our DFT code's has no test of its own error."]}, "notes": ["VASP calculated the response to a field from finite fields, and the vibrations at Γ from displacements in r²SCAN+rVV10, for the crystal as our DFT code relaxed it.", "VASP's response to a field is on a fixed k-mesh, and unlike our DFT code's has no test of its own error. We set its finite fields up to 2.5 times as strong as those from which VASP warns of tunnelling."], "structure": {"cell": {"a": 4.411, "c": 11.014}, "sites": [["Hg", "4e", 0, 0, 0.1161], ["Cl", "4e", 0, 0, 0.3389]], "relaxed_in": "r²SCAN+rVV10", "starting_structure": "a measured one from the Crystallography Open Database"}, "values": {"electronic_permittivity": 4.92, "static_permittivity": 12.2, "refractive_index": 2.218, "birefringence": 0.581, "lowest_optical_vibration_at_Γ_in_cm⁻¹": 41, "highest_vibration_at_Γ_without_the_longitudinal_shift_in_cm⁻¹": 265, "highest_vibration_at_Γ_with_the_longitudinal_shift_in_cm⁻¹": 275}, "notes_on_the_results": {"notes": ["Electronic permittivity ε∞, with the ions held: 4.03 in the plane of a and b and 6.70 along c, with a mean of 4.92. Well below the gap and above the vibrations, the mean gives a refractive index of 2.218, and the birefringence is 0.581, with the higher index for a field along c.", "Born charges in e, as means over directions: Hg +1.72 (principal values +1.37, +1.37 and +2.41), Cl −1.72 (principal values −2.41, −1.37 and −1.37).", "Static permittivity, with the ions free and the cell held: 13.2 in the plane of a and b and 10.3 along c, with a mean of 12.2. Of the 7.32 that the ions add to the mean, 6.13 comes from the vibration at 79 cm⁻¹ (kinetic energy 85% Cl and 15% Hg) and 1.19 from that at 223 cm⁻¹ (85% Cl and 15% Hg). The polar vibrations' mean frequency, weighted by what each adds and taken over inverse squares, is 85 cm⁻¹.", "Optical vibrations at Γ, without the longitudinal shift, in cm⁻¹: 41 (×2), 79* (×2), 143 (×2), 162, 223*, 265. Those marked * are infrared-active. The lowest one's kinetic energy is 99% Hg, and the highest one's 70% Cl and 30% Hg. With the field that a long polar wave brings, the highest frequency in any direction is 275 cm⁻¹, and that vibration's kinetic energy is 85% Cl and 15% Hg."]}, "run_times": {"this_calculation": ["VASP, r²SCAN+rVV10 finite-field permittivity and Born charges with their ground state (4 atoms, 5×5×5 k-mesh): 23 min on 16 vCPUs (AMD EPYC).", "VASP, r²SCAN+rVV10 forces in one displaced cell for Γ phonons, 6 runs (4 atoms, 75 k-points): 39 to 58 s each on 16 vCPUs, summing to 4.6 min.", "Together these used 7.4 vCPU-hours."]}}